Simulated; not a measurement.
{"formula": "HfAu3", "space_group": "Pmmn", "property": "Bader charges", "method": {"name": "r²SCAN, with Bader's analysis of the density", "program": "our DFT code", "known_error": "In our tests on over 100 crystals, our DFT code's and VASP's mean charges of an element differed by 0.01 e in the median, and by about 0.3 e at most, in perchlorates, where our DFT code's match a calculation with all the electrons."}, "notes": ["A Bader charge is not an oxidation state: in a salt it's usually smaller, and in an alloy it also counts how the atoms share the space.", "Our own script averages the atoms' charges, and gives any maximum of the density on a bond between two like atoms of a non-metal or metalloid to those atoms.", "Electrons between the atoms, as in an electride, count as an atom's unless the density has a maximum there.", "The values leave out spin–orbit coupling."], "structure": {"origin_choice": 2, "cell": {"a": 4.825, "b": 6.06, "c": 4.915}, "sites": [["Hf", "2a", 0.25, 0.25, 0.1605], ["Au", "2b", 0.25, 0.75, 0.1558], ["Au", "4e", 0.25, 0.5021, 0.6634]], "relaxed_in": "r²SCAN", "starting_structure": "a calculated one from the Materials Project"}, "values": {"mean_charges_e": {"Hf": 1.96, "Au": -0.65}, "mean_basin_volumes_Å3": {"Hf": 12.7, "Au": 19.7}}, "ground_state": {"method": "r²SCAN", "program": "our DFT code", "energy_above_hull_meV_per_atom": 0, "magnetic_order": "none"}, "run_times": {"this_property": ["Our DFT code, r²SCAN single point with Bader charges (8 atoms, 588 k-points): 31 s on 4 vCPUs (AMD EPYC)."]}}